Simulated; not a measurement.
{"formula": "Ca3IrAg2", "space_group": "Cmmm", "property": "Mössbauer parameters", "of": {"nucleus": "193Ir"}, "method": {"name": "r²SCAN", "program": "dft", "known_error": "These runs use's own PAW data, which differ from the ground state's."}, "notes": ["Spin–orbit coupling is left out, which can move the gradients at and beside Ir. In our tests it moved some heavy elements' by next to nothing, and Bi's in Bi₂Se₃ by over half."], "caution": "Some of these results are doubtful; see the notes after them.", "structure": {"cell": {"a": 5.013, "b": 15.035, "c": 7.301}, "sites": [["Ca", "4k", 0, 0, 0.2329], ["Ca", "8n", 0, 0.3263, 0.2251], ["Ir", "4i", 0, 0.1609, 0], ["Ag", "2b", 0.5, 0, 0], ["Ag", "2c", 0.5, 0, 0.5], ["Ag", "4j", 0, 0.1635, 0.5]], "relaxed_in": "r²SCAN", "starting_structure": "a calculated one from the Alexandria database"}, "values": {"sites": {"Ir": {"isomer_shift_mm_per_s": 1.69, "quadrupole_splitting_mm_per_s": 0.29}}}, "ground_state": {"method": "r²SCAN", "program": "dft", "energy_above_hull_meV_per_atom": 69, "magnetic_order": "none"}, "notes_on_the_results": {"notes": ["The parameters are for atoms at rest. Velocities are for the γ ray of 73 keV. The splitting has the sign of eQVzz, for the ground level's tabulated quadrupole moment Q of +751 mb (Stone, IAEA, INDC(NDS)-0833, 2021).", "At Ir, a coarser mesh of k-points changes the quadrupole splitting by 0.10 mm/s.", "So its gradient, in 10²¹ V/m², isn't given as a value: Vzz = +1.73 along c and η = 0.76.", "By Löwdin's projections in the DFT code, Ir's d orbitals hold 8.38 electrons, and dxy + dx²−y² − (dxz + dyz)/2 − dz² is −0.06, with z along the axis of Vzz. These counts move charge from anions to cations, so they compare only between sites with like neighbours, and to about 0.03 electron. A positive imbalance makes Vzz more positive, but uneven p orbitals, which aren't counted, often outweigh it.", "The isomer shift is against Ir metal, from the density at the nucleus by a straight line that is fitted to the measured shifts of 7 sites. So few sites make the known error itself unsure, and five of them are complex ions, which we calculated in salts of our own choice."]}, "run_times": {"this_property": ["r²SCAN single point with electric field gradients (12 atoms, 648 k-points): 2.0 min on 4 vCPUs (Intel Xeon).", "r²SCAN single point with electric field gradients on a coarser k-mesh as a check (12 atoms, 320 k-points): 34 s on 4 vCPUs (Intel Xeon).", "r²SCAN single point (12 atoms, 320 k-points): 29 s on 16 vCPUs (Intel Xeon).", "Together these used 18 vCPU-minutes."]}}